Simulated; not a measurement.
{"formula": "Ca5Al2", "space_group": "Ibam", "property": "Bader charges", "method": {"name": "r²SCAN, with Bader's analysis of the density", "program": "our DFT code", "known_error": "In our tests on over 100 crystals, our DFT code's and VASP's mean charges of an element differed by 0.01 e in the median, and by about 0.3 e at most, in perchlorates, where our DFT code's match a calculation with all the electrons."}, "notes": ["Sites are numbered by element in the order of the structure's list, and are given only where an element's atoms differ by 0.05 e or more.", "A Bader charge is not an oxidation state: in a salt it's usually smaller, and in an alloy it also counts how the atoms share the space.", "Our own script averages the atoms' charges, and gives any maximum of the density on a bond between two like atoms of a non-metal or metalloid to those atoms.", "Electrons between the atoms, as in an electride, count as an atom's unless the density has a maximum there."], "structure": {"cell": {"a": 7.873, "b": 15.948, "c": 7.136}, "sites": [["Ca", "4a", 0, 0, 0.25], ["Ca", "8g", 0, 0.2328, 0.25], ["Ca", "8j", 0.149, 0.4176, 0], ["Al", "8j", 0.2462, 0.6227, 0]], "relaxed_in": "r²SCAN", "starting_structure": "a calculated one from the Alexandria database"}, "values": {"mean_charges_e": {"Ca": 1.2, "Al": -3.01}, "charges_of_unlike_sites_e": {"Ca1": 1.17, "Ca2": 1.22, "Ca3": 1.2}, "mean_basin_volumes_Å3": {"Ca": 18.7, "Al": 65.4}}, "ground_state": {"method": "r²SCAN", "program": "our DFT code", "energy_above_hull_meV_per_atom": 24, "magnetic_order": "none"}, "run_times": {"this_property": ["Our DFT code, r²SCAN single point with Bader charges (14 atoms, 240 k-points): 11 s on 16 vCPUs (AMD EPYC)."]}}